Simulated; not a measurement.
{"formula": "Nb4GaSiC2", "space_group": "P-6m2", "property": "plasma frequency and Fermi velocity", "method": {"name": "r²SCAN", "program": "The DFT code and BoltzTraP2 26.3.1", "known_error": "In our tests on 28 metals, its plasma frequencies missed the measured ones by 13% in the median and were mostly too high, most of all in the magnets Fe and FeSn, at 1.7 and 2.6 times the measured."}, "notes": ["BoltzTraP2 interpolated the bands from 144 irreducible k-points. The sums over the Fermi surface are at 300 K, without spin–orbit coupling. The plasma frequency is Drude's, unscreened. All electrons are taken to have one mean free path λ, which isn't calculated. Correlations that make electrons heavier are left out."], "structure": {"cell": {"a": 3.188, "c": 12.894}, "sites": [["Nb", "2g", 0, 0, 0.352], ["Nb", "2h", "1/3", "2/3", 0.165], ["Ga", "1a", 0, 0, 0], ["Si", "1d", "1/3", "2/3", 0.5], ["C", "2i", "2/3", "1/3", 0.2569]], "relaxed_in": "r²SCAN", "starting_structure": "a calculated one from the Open Quantum Materials Database"}, "values": {"plasma_frequency_eV": 3.73, "rms_fermi_velocity_1e5_m_per_s": 4.89, "resistivity_times_mean_free_path_1e-16_ohm_m2": 19.1, "lowest_plasma_frequency_eV": 2.44, "highest_plasma_frequency_eV": 4.22, "resistivity_times_mean_free_path_along_best_axis_1e-16_ohm_m2": 15.1, "resistivity_times_mean_free_path_along_worst_axis_1e-16_ohm_m2": 40.8}, "ground_state": {"method": "r²SCAN", "program": "dft", "energy_above_hull_meV_per_atom": 54, "magnetic_order": "none"}, "notes_on_the_results": {"notes": ["The plasma frequency is 4.22 eV in the ab plane and 2.44 along c, with a root mean square of 3.73. On their own k-mesh, these sums have 0.32 states per eV and atom at the Fermi level.", "The resistivity times λ is 15.1 × 10⁻¹⁶ Ω m² in the ab plane and 40.8 along c, with a harmonic mean of 19.1."]}, "run_times": {"this_property": ["r²SCAN single point with band energies, 2 runs (8 atoms, 432 k-points): 15 s (bands at 81 k-points) and 22 s (bands at 144 k-points) on 4 vCPUs (AMD EPYC).", "r²SCAN single point with band energies (8 atoms, 432 k-points, bands at 320 k-points): 15 s on 16 vCPUs (AMD EPYC).", "BoltzTraP2, band interpolation and Boltzmann transport, 2 runs (8 atoms, 5 bands): 6 s (144 irreducible k-points) and 7 s (81 irreducible k-points) on 4 vCPUs (AMD EPYC).", "Together these used 7.3 vCPU-minutes."]}}